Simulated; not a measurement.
{"formula": "CsPO2F2", "space_group": "Pnma", "property": "effective masses", "method": {"name": "r²SCAN without spin–orbit coupling or phonons, as the bare bands' conductivity masses, averaged over each edge's carriers at 300 K", "program": "The DFT code and BoltzTraP2 26.3.1", "known_error": "We have no test on bands as narrow as its holes', whose masses depend strongly on the functional, and whose real carriers often hop as small polarons, while in our tests the electrons' masses of 12 semiconductors were 8% off HSE06's."}, "notes": ["A carrier's mass is the harmonic mean over directions.", "The distance to the next band is the least at one k-point, among the states within 0.1 eV of the edge.", "A density-of-states mass gives the effective density of states at 300 K, and can lie under the conductivity mass where a band isn't parabolic.", "Coordinates of k are in the reciprocal axes of the conventional cell.", "The remaining notes are on the crystal's structure and ground state.", "The gap in r²SCAN is typically 20 to 30% too narrow, by our tests."], "structure": {"cell": {"a": 8.315, "b": 6.882, "c": 8.019}, "sites": [["Cs", "4c", 0.1328, 0.25, 0.1432], ["P", "4c", 0.1197, 0.25, 0.6814], ["O", "8d", 0.1188, 0.0619, 0.7699], ["F", "4c", 0.2643, 0.25, 0.5535], ["F", "4c", 0.4811, 0.25, 0.9528]], "relaxed_in": "r²SCAN", "starting_structure": "a measured one from the Crystallography Open Database"}, "values": {"electron_mass_mₑ": 0.53, "electron_masses_by_direction_mₑ": {"along a": 0.5, "along c": 0.53, "along b": 0.56}, "electron_density_of_states_mass_mₑ": 0.52, "effective_density_of_conduction_states_at_300_K_per_cm3": 9.5e+18, "conduction_bottom_at": "Γ", "distance_to_the_next_conduction_band_eV": 1.33, "hole_mass_mₑ": 29, "hole_masses_by_direction_mₑ": {"along b": 19, "along c": 36, "along a": 47}, "hole_density_of_states_mass_mₑ": 21, "effective_density_of_valence_states_at_300_K_per_cm3": 2.5e+21, "valence_top_at": "zone-boundary point k = (0.5, 0, 0.5)", "distance_to_the_next_valence_band_eV": 0.0}, "ground_state": {"method": "r²SCAN", "program": "dft", "energy_above_hull_meV_per_atom": 0, "magnetic_order": "none"}, "notes_on_the_results": {"notes": ["Two bands meet at the valence top."]}, "run_times": {"this_property": ["r²SCAN single point with band energies, 5 runs (24 atoms, 24 k-points): from 11 s (bands at 30 k-points) to 32 s (bands at 127 k-points) on 16 vCPUs, summing to 1.8 min.", "r²SCAN single point with band energies (24 atoms, 24 k-points, bands at 1 k-point): 15 s on 4 vCPUs (AMD EPYC).", "BoltzTraP2, band interpolation and Boltzmann transport (24 atoms, 9 bands, 210 irreducible k-points): 4 s on 4 vCPUs (AMD EPYC).", "Together these used 30 vCPU-minutes."]}}